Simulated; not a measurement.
{"formula": "BaGd2ZnO5", "space_group": "Pnma", "property": "dielectric response", "method": {"name": "r²SCAN finite displacements for the vibrations and the Born charges, by forces and Berry phases, and HSE06 perturbation theory for the electronic permittivity, at 0 K, in its magnetic order", "program": "dft", "known_error": "In our tests of this method on magnetic insulators in which HSE06 gave a value, most of them with a U, the electronic permittivity was typically 5% from the measured one (12 crystals, whose mean errors reached 10%), and the static one typically 7% (15, many measured at room temperature, whose mean errors reached 21%)."}, "notes": ["The indices and the reflectance, at normal incidence, hold well below the gap and above the vibrations, and the polarisability is by Clausius and Mossotti's relation. A single permittivity is a mean over directions, and the single index and the reflectance follow from the mean electronic permittivity. The principal indices are listed lowest first, and the birefringence is their spread.", "Tensors have x along a and y in the plane of a and b, and a Born tensor is that of the atom at its site's listed position, with a row for each direction of the field. An element's sites are numbered in the structure's order.", "The listed frequencies are harmonic, at Γ and transverse, with each degenerate set given once. Stability away from Γ wasn't calculated.", "The remaining notes are on the crystal's structure and ground state.", "The gap in r²SCAN is typically 20 to 30% too narrow, by our tests.", "r²SCAN can choose the wrong magnetic order, or give one to a crystal that really has none."], "caution": "Some of these results are doubtful; see the notes after them.", "structure": {"cell": {"a": 12.468, "b": 5.768, "c": 7.15}, "sites": [["Ba", "4c", 0.0998, 0.25, 0.0764], ["Gd", "4c", 0.2075, 0.25, 0.6189], ["Gd", "4c", 0.4254, 0.25, 0.8987], ["Zn", "4c", 0.3498, 0.25, 0.3087], ["O", "4c", 0.4006, 0.25, 0.5699], ["O", "8d", 0.0654, 0.5049, 0.668], ["O", "8d", 0.2248, 0.0035, 0.3551]], "relaxed_in": "r²SCAN", "starting_structure": "a measured one from the Crystallography Open Database"}, "values": {"static_permittivity": 21.3, "electronic_permittivity": 4.1, "ionic_permittivity": 17.2, "refractive_index": 2.03, "principal_refractive_indices": [2.016, 2.024, 2.038], "birefringence": 0.022, "reflectance_below_the_gap": 0.115, "electronic_polarisability_Å3_per_formula_unit": 15.6, "static_permittivity_tensor": [[20.0, 0, 0], [0, 24.0, 0], [0, 0, 19.8]], "electronic_permittivity_tensor": [[4.15, 0, 0], [0, 4.1, 0], [0, 0, 4.06]], "born_charges_e": [{"site": "Ba", "mean": 2.79, "tensor": [[2.88, 0, 0.14], [0, 2.87, 0], [0.12, 0, 2.62]]}, {"site": "Gd1", "mean": 3.83, "tensor": [[3.75, 0, -0.03], [0, 3.85, 0], [-0.01, 0, 3.89]]}, {"site": "Gd2", "mean": 3.91, "tensor": [[4.09, 0, 0.02], [0, 3.79, 0], [0.14, 0, 3.84]]}, {"site": "Zn", "mean": 2.12, "tensor": [[2.06, 0, -0.33], [0, 2.37, 0], [-0.31, 0, 1.94]]}, {"site": "O1", "mean": -2.52, "tensor": [[-2.64, 0, -0.05], [0, -2.02, 0], [-0.02, 0, -2.91]]}, {"site": "O2", "mean": -2.5, "tensor": [[-2.66, -0.14, -0.17], [-0.17, -2.69, 0], [-0.09, 0.01, -2.14]]}, {"site": "O3", "mean": -2.57, "tensor": [[-2.42, -0.29, 0.22], [-0.29, -2.74, -0.55], [0.24, -0.52, -2.54]]}], "infrared_active_frequencies_cm-1": [68, 84, 86, 88, 93, 107, 109, 132, 135, 141, 150, 152, 168, 170, 176, 187, 206, 236, 247, 257, 258, 261, 265, 286, 307, 330, 330, 338, 361, 377, 380, 411, 440, 460, 488, 533, 552, 565, 574, 587], "permittivity_that_each_adds": [0.28, 0.49, 2.0, 0.78, 0.96, 0.1, 0.06, 0.0, 0.01, 0.0, 0.59, 0.33, 0.18, 0.0, 0.05, 0.57, 2.13, 0.03, 0.05, 1.29, 0.47, 1.93, 0.05, 2.28, 1.13, 0.15, 0.77, 0.0, 0.13, 0.04, 0.0, 0.11, 0.16, 0.01, 0.0, 0.0, 0.0, 0.02, 0.0, 0.0], "other_optical_frequencies_cm-1": [51, 52, 57, 71, 79, 88, 89, 94, 98, 100, 102, 104, 104, 113, 119, 121, 132, 133, 136, 139, 151, 154, 157, 173, 173, 181, 185, 188, 190, 192, 217, 232, 242, 248, 252, 255, 256, 275, 277, 278, 284, 295, 301, 319, 320, 329, 331, 338, 368, 373, 378, 398, 408, 417, 435, 436, 443, 450, 455, 486, 500, 520, 563, 572, 589], "highest_polar_longitudinal_frequency_cm-1": 593}, "measured": ["Measured: static permittivity 17.2 (ceramic, at 9.8 GHz)."], "ground_state": {"method": "r²SCAN", "program": "dft", "energy_above_hull_meV_per_atom": 0, "magnetic_order": "antiferromagnetic", "kind_of_order_is_decided_in_this_method": false}, "notes_on_the_results": {"notes": ["Perturbation theory here doesn't take r²SCAN with spin, so the electronic permittivity is HSE06's, on the same structure. The field's k-mesh was a little too coarse. So HSE06's response is corrected by half of the change that PBEsol shows from that mesh to a converged one, since HSE06's electronic permittivity changed by about that share in our tests. Uncorrected, the mean electronic permittivity is 4.06.", "Of the 17.2 that the ions add to the mean permittivity, 2.28 comes from the vibration at 286 cm⁻¹ (kinetic energy 79% O and 14% Zn), 2.13 from that at 206 cm⁻¹ (91% O) and 2.00 from that at 86 cm⁻¹ (46% Ba, 40% O and 13% Gd). The lowest vibration that adds 0.1 or more is at 68 cm⁻¹ (74% Ba and 22% Gd), and adds 0.28. The polar vibrations' mean frequency, weighted by what each adds and taken over inverse squares, is 142 cm⁻¹.", "The lowest optical vibration's kinetic energy is 51% Gd, 23% O and 18% Ba, and the highest one's 99% O.", "The structure's symmetry forbids piezoelectricity.", "For comparison, the crystal was relaxed again and calculated wholly in PBEsol. Its volume there is 2.3% smaller. Its gap on the k-mesh is then 2.79 eV. That gives a mean electronic permittivity of 4.92 and a static one of 23.7, with the lowest vibration at 51 cm⁻¹. That relaxation, and any run in PBEsol with phonons or Berry phases, count in this record's times, but not in its values.", "The remaining notes are on the crystal's structure and ground state.", "The magnetic order is undecided, since the lowest states are too close to rank with confidence."]}, "run_times": {"this_property": ["r²SCAN finite-difference Γ-point phonons with their ground state (36 atoms, 16 k-points, spin-polarised): 69 min on 16 vCPUs (Intel Xeon).", "r²SCAN single point with Berry-phase polarisation, 33 runs (36 atoms, 32 k-points, spin-polarised): 2.2 to 7.9 min each on 16 vCPUs, summing to 2.0 h.", "HSE06 single point (36 atoms, 6 k-points, spin-polarised): 64 s on 16 vCPUs (AMD EPYC).", "HSE06 DFPT permittivity and Born charges with their ground state (36 atoms, 6 k-points, spin-polarised): 21 min on 32 vCPUs (AMD EPYC).", "PBEsol single point (36 atoms, 16 k-points, spin-polarised): 37 s on 4 vCPUs (AMD EPYC).", "PBEsol single point, 2 runs (36 atoms, 80 k-points, spin-polarised): 45 to 71 s each on 16 vCPUs.", "PBEsol single point with band energies, 8 runs (36 atoms, 80 k-points, spin-polarised): from 41 s (bands at 6 k-points) to 3.9 min (bands at 58 k-points) on 16 vCPUs, summing to 12 min.", "PBEsol DFPT permittivity and Born charges with their ground state, 2 runs (36 atoms, spin-polarised): 2.5 min (6 k-points) and 13 min (36 k-points, 144-point k-mesh for the field's response in a reduced basis) on 16 vCPUs.", "PBEsol relaxation (36 atoms, 16 k-points, spin-polarised, 6 steps): 27 s on 16 vCPUs (AMD EPYC).", "PBEsol DFPT Γ-point phonons, permittivity and Born charges with their ground state (36 atoms, 36 k-points, 144-point k-mesh for the field's response in a reduced basis, spin-polarised): 2.3 h on 16 vCPUs (AMD EPYC).", "Together these used 106 vCPU-hours."]}}